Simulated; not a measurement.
{"formula": "MnFe4SiB2", "space_group": "I4/mcm", "property": "orbital make-up of the electronic states", "method": {"name": "r²SCAN, with Löwdin's projections of the states", "program": "our DFT code", "known_error": "In our tests on 61 crystals, our DFT code and VASP agreed within 0.05 eV on a centre and 1 point on a share nine times in ten, but another choice of orbitals often changes a share by 10 to 60% of itself, and typically moves a centre by 0.1 eV, or by 0.3 for an early metal's d and 0.7 for a metal's p."}, "notes": ["Our DFT code projects the states on free atoms' orbitals, made orthogonal by Löwdin's method, and our own script averages over energy, so counts and shares are approximate.", "A shell's centre is the mean energy of the middle 80% of its filled states, over all its element's atoms, and its marks are the means around their 10% and 90% points. Its count includes its share of the bonds, so a formally empty shell has one too.", "Energies are from the Fermi level, and states are counted down to −12 eV, or −17 for Si 3p and B 2p. A shell may have gaps between its marks, so its centre is a mean and needn't be a level. Weight in a distant band can pull a mark far out, and the centre too.", "Densities of states are of both spins, and are converged to about 5%, except beside narrow peaks and in dips. Those at the Fermi level are averaged over about 0.1 eV, so beside a steep edge they take in its tail.", "The rest of the states lies in shells that aren't named, such as most elements' outer s, or in no orbital, as between the atoms. Most metals' empty p shells aren't projected on, so their neighbours' counts and shares take in part of that weight.", "The remaining notes are on the crystal's structure and ground state.", "r²SCAN puts the magnetic metals Cr, Fe and Co too low in energy beside many of their compounds, so one that has been made can seem unstable, most of all where that element is among its competing phases.", "r²SCAN can give a metal moments that are too large, or that the real one lacks, and can choose the wrong order."], "structure": {"cell": {"a": 5.557, "c": 10.23}, "sites": [["Mn", "4c", 0, 0, 0], ["Fe", "16l", 0.167, 0.667, 0.1393], ["Si", "4a", 0, 0, 0.25], ["B", "8h", 0.3805, 0.8805, 0]], "relaxed_in": "r²SCAN", "starting_structure": "a calculated one from the Materials Project"}, "values": {"filled_shells": {"Mn 3d": {"electrons_per_atom": 5.8, "centre_eV": -2.66, "lower_mark_eV": -5.7, "upper_mark_eV": -0.9}, "Fe 3d": {"electrons_per_atom": 6.8, "centre_eV": -2.89, "lower_mark_eV": -5.3, "upper_mark_eV": -1.0}, "Si 3p": {"electrons_per_atom": 3.2, "centre_eV": -4.67, "lower_mark_eV": -7.1, "upper_mark_eV": -2.0}, "B 2p": {"electrons_per_atom": 2.8, "centre_eV": -4.9, "lower_mark_eV": -8.7, "upper_mark_eV": -2.0}}, "states_at_the_fermi_level_per_eV_per_atom": 0.49, "mean_states_per_eV_per_atom_in_ranges_from_the_fermi_level": {"−1.5 to 0 eV": 0.61, "−0.3 to 0 eV": 0.46, "0 to 0.3 eV": 0.57, "0 to 1.5 eV": 0.57}, "shares_at_the_fermi_level_percent": {"Fe 3d": 69, "Mn 3d": 12, "B 2p": 9, "Si 3p": 5, "the rest": 6}, "states_at_the_fermi_level_per_eV_per_atom_of_its_element": {"Mn 3d": 0.45, "Fe 3d": 0.68, "Si 3p": 0.18, "B 2p": 0.17}}, "ground_state": {"method": "r²SCAN", "program": "our DFT code", "energy_above_hull_meV_per_atom": 31, "magnetic_order": "ferromagnetic"}, "notes_on_the_results": {"notes": ["Within 1.5 eV of the Fermi level the density of states, per eV and atom and averaged over about 0.1 eV, is highest (1.25) at the lower end of that range. Within 1.5 eV of the Fermi level it is lowest (0.39) at −0.55 eV."]}, "run_times": {"this_property": ["Our DFT code, r²SCAN single point with density of states (16 atoms, 7×7×7 k-mesh, 14×14×14 k-mesh for the density of states, spin-polarised): 71 s on 16 vCPUs (AMD EPYC)."]}}